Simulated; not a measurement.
{"fragment": "Ru(CO)2", "formula": "RuC2O2", "covered_by": "N*, 4 in the cell, or 3.9 a nm²", "face": "Ru(0001)", "about": "Part of a network of reactions for the thermal atomic layer deposition of Ru on itself. The slab was cut from the crystal at rev-vdW-DF2's lattice (a = 2.711, c = 4.276 Å), and is 6.4 Å thick, with its lowest 50% of atoms held. In rev-vdW-DF2's tests of this slab with Cl, CO and an adatom, a finer k-mesh than the energies' moved an energy of adsorption by up to 0.01 eV (0.5%), a wider cell (where the site was the same) by 0.01 eV (0.6%), and more held layers by 0.07 eV (3.3%), where the percentages are of those energies' mean size.", "method": "Plane-wave PAW DFT in our DFT code. rev-vdW-DF2 made the structures and vibrations, from starts that learned potentials proposed, and r²SCAN+rVV10, optB88-vdW and RPBE are single points on those structures. optB88-vdW is close kin to rev-vdW-DF2, so their agreement shows little. RPBE has no dispersion, so it binds large fragments too weakly, to the slab and to each other. A star marks what is adsorbed. Energies are electronic, with no zero-point energy unless they say so. PET-MAD ran with D3 dispersion. The slab is Ru64, with its lowest 32 atoms held, in a cell of 1.02 nm² by 25 Å, with a dipole correction. Its k-mesh is 2×2 shifted for structures and 3×3 shifted for energies, which are extrapolated from a Gaussian smearing of 0.2 eV. Each energy had a search for lower electronic states. rev-vdW-DF2's also tested for a magnet, and the other methods have spin only where it found one. In a bond or a structure the slab's atoms are marked (s) and the layer's (l), and z is from the slab's highest atom under the layer alone. Atoms count as bonded within 1.22 times the sum of their covalent radii plus 0.1 Å, and hollows of different stacking aren't told apart. Wavenumbers are with the slab held still, so by the reduced mass the stretch of a bond to one of its atoms is too low, by up to about half where that atom is much the lighter. The layer is held still too, so the stretch of a heavy atom's bond to one of its light atoms can be several times too low. The layer's copies are spectators, and whatever the equation names is added to them. Every structure has that same count, which stay whole on the slab but are arranged anew, and its energy is taken against the layer alone, as its own search arranged it, which needn't be the lowest way. What is added can squeeze the spectators into the rest of a small cell, which can cost more than on a wide face at this coverage. Only a metal atom that is added, bare or in a complex, may bond to spectators, and not if one of its ligands is their like. Any other bond to one counts as another species, and so as another step. Whether such a layer would form, or last at a process's temperature, isn't tested here.", "the_layer_alone_in_rev-vdW-DF2": {"copies_by_their_bonds": {"N to 3 Ru": 4}}, "known_errors": ["Against 9 binding energies of H, O and small molecules on Ru, Rh and Ir, derived from measurements, the mean absolute error was 0.33 eV (29% of the mean size) in rev-vdW-DF2, 0.49 (43%) in r²SCAN+rVV10, 0.33 (29%) in optB88-vdW and 0.29 (25%) in RPBE. In rev-vdW-DF2, all of them were too strong. RPBE's error is mostly that of NH₃ and two alkanes, which it binds too weakly or not at all. In rev-vdW-DF2, 7 differences between them of over 0.2 eV (0.61 on average) were 25% off, and 100% had the right sign. So rev-vdW-DF2 missed our pass mark (0.2 eV and 25%, with differences under 50% off and 85% right in sign). Trends between faces are barely tested. No measured case had a halogen, a precursor or a large ligand, or was on Mo or a compound.", "In all 26 whole reactions that were checked against tabulated enthalpies (of metal halides, carbonyls and RuO₄), all four methods put the way from the gaseous precursor to the film too far uphill, by a mean 1.6 to 1.9 eV a molecule (47% to 57% of the mean size). Their spread doesn't show this error, and how it's shared among the steps is unknown.", "That check is of clean faces. Among spectators only two values were checked, water's binding among O on Ru and CO's barrier to burning among O on Rh (with 0.44 of a layer, against the measured 0.5), and the mean absolute error was 0.18 eV (20% of the mean size) in rev-vdW-DF2, 0.33 (37%) in r²SCAN+rVV10, 0.18 (21%) in optB88-vdW and 0.27 (30%) in RPBE. These are too few for a pass.", "A lower arrangement may exist. A fragment that is no step's reactant has seldom had such a start.", "Of 161 random states and tops on covered faces, a search twice as long from another seed found one lower by over 0.1 eV for 29 (18%), by 1.12 eV at most, and only a higher one for 25. It found one for 1 of the 2 that had none.", "In 14 random cases with no spin in the narrower cells, VASP's r²SCAN+rVV10 gave the saddles' heights over their two ends within 0.008 eV of this program's on average (1.0% of their mean size), and 0.04 eV at worst."], "search": "The learned potential PET-MAD relaxed 56 starts, and then 32 changes to the lowest. Another learned potential relaxed the lowest again. DFT relaxed 3 of the proposed structures.", "reaction": "Ru(solid) + 2 CH4(g) + 2 H2O(g) → Ru(CO)2* + 6 H2(g)", "its_energy_eV": {"covered": {"rev-vdW-DF2": 3.31, "r²SCAN+rVV10": 3.71, "optB88-vdW": 3.04, "RPBE": 3.83, "range": "0.79 eV, 23% of their mean size (0.67 eV without RPBE)", "signs": "agree"}, "clean": {"rev-vdW-DF2": 2.8, "r²SCAN+rVV10": 3.03, "optB88-vdW": 2.7, "RPBE": 3.82}}, "rise_from_the_clean_face_eV": {"rev-vdW-DF2": 0.52, "r²SCAN+rVV10": 0.68, "optB88-vdW": 0.34, "RPBE": 0.01, "range": "0.67 eV, 173% of their mean size (0.34 eV without RPBE)", "signs": "too near zero to tell"}, "in_rev-vdW-DF2": {"bonded": "Ru to 3 Ru; Ru to a spectator's N", "bonded_on_the_clean_face": "Ru to 3 Ru; C to 2 Ru; O to 1 Ru; C to 3 Ru", "bonds_to_the_slab_Å": {"Ru1–Ru(s)": [2.61, 2.81, 2.81]}, "own_bonds_Å": {"Ru1–C2": 1.86, "C2–O3": 1.16, "Ru1–C4": 1.9, "C4–O5": 1.16}, "bader_charge_e": 0.21, "bader_charges_e": {"Ru1": 0.59, "C2": 0.91, "O3": -1.1, "C4": 0.9, "O5": -1.1}, "work_function_eV": {"the_layer_alone": 5.59, "with_it": 5.59}, "wavenumbers_cm-1": "19 53 60 78 87 121 175 360 405 431 461 496 559 1948 1990", "to_the_nearest_spectators_Å": ["Ru1–N(l) 2.04", "C2–N(l) 3.48", "O5–N(l) 3.90"], "structure_Å": "Ru1 0.00 0.00 2.20; C2 -1.55 -0.44 3.12; O3 -2.53 -0.72 3.68; C4 0.89 -1.45 3.03; O5 1.42 -2.32 3.57; Ru(s) 1.36 0.99 -0.05; Ru(s) 0.04 -1.35 -0.03; Ru(s) -1.44 0.96 -0.02; N(l) -0.02 1.73 1.13; N(l) -2.75 -2.94 1.02; N(l) 1.33 -5.27 1.02"}, "notes_on_the_results": {"doubts": ["Ru(CO)2* on the clean face has a ligand that touches its Ru only by another atom than the usual C, which is 2.55 Å away."]}, "run_times": ["a search for a fragment's layers with the learned potential PET-MAD (84 atoms): 798 s on 16 vCPUs (AMD EPYC).", "anneals by molecular dynamics, and relaxations with a learned potential, and not DFT (68 atoms): 113 s on one shared H100.", "relaxations with a learned potential, and not DFT, 2 runs (68 to 73 atoms): 1 to 2 s each on one shared H100.", "rev-vdW-DF2 relaxation of a slab in our DFT code, 7 runs (68 to 73 atoms): 31 to 278 s each on 16 vCPUs (AMD EPYC, Intel Xeon).", "rev-vdW-DF2 single point on a slab in our DFT code, with a search for lower electronic states, 4 runs (68 to 73 atoms): 24 to 413 s each on 16 vCPUs (AMD EPYC, Intel Xeon).", "a search for a fragment's poses with the learned potential PET-MAD (69 atoms): 247 s on 16 vCPUs (AMD EPYC).", "a search for a fragment's poses among spectators with the learned potential PET-MAD (73 atoms): 227 s on 16 vCPUs (AMD EPYC).", "r²SCAN+rVV10 single point on a slab in our DFT code, with a search for lower electronic states, 2 runs (68 to 73 atoms): 135 to 150 s each on 16 vCPUs (AMD EPYC).", "optB88-vdW single point on a slab in our DFT code, with a search for lower electronic states, 2 runs (68 to 73 atoms): 47 to 167 s each on 16 vCPUs (AMD EPYC, Intel Xeon).", "RPBE single point on a slab in our DFT code, with a search for lower electronic states, 2 runs (68 to 73 atoms): 46 to 125 s each on 16 vCPUs (AMD EPYC, Intel Xeon).", "rev-vdW-DF2 force constants of an adsorbate by finite differences in our DFT code (73 atoms): 954 s on 16 vCPUs (Intel Xeon)."]}